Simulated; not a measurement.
{"title": "H₂Se(g) → SeH* + H*, at an adatom and the nearest rest atom (bare Si and bare Si) on Si(111)-2×2 with adatoms", "sort": "dissociative adsorption", "process": "epitaxy on Si from the vapour, or its doping, pretreatment or contamination", "equation": "H₂Se(g) → SeH* + H*", "surface": "Si(111)-2×2 with adatoms: one adatom over a second-layer atom (the T4 site) and one rest atom in each 2×2 unit, as a model of the clean face's larger reconstruction. It is clean. The site is an adatom and the nearest rest atom (Si and Si), which are bare. In the equation, * marks a group on the surface.", "molecules": ["hydrogen selenide"], "series": [{"series": "dissociative adsorption, as the reaction changes (crystal: Si; face: (111)-2×2 with adatoms; cover of the other sites: none; at an adatom and the nearest rest atom (bare Si and bare Si))", "what_changes": "the reaction", "here": "H₂Se(g) → SeH* + H*"}, {"series": "dissociative adsorption, as the face changes (reaction: H₂Se(g) → SeH* + H*; crystal: Si; cover of the other sites: none)", "what_changes": "the face", "here": "(111)-2×2 with adatoms, at an adatom and the nearest rest atom (bare Si and bare Si)"}, {"series": "dissociative adsorption, as the crystal changes (reaction: H₂Se(g) → SeH* + H*; face: (111)-2×2 with adatoms; cover of the other sites: none; site: an adatom and the nearest rest atom)", "what_changes": "the crystal", "here": "Si, at an adatom and the nearest rest atom (bare Si and bare Si)"}], "method": {"slab": "The slab has 8 atomic layers, and was built at the bulk's r²SCAN+rVV10 lattice constants. Its lowest two layers are held, as is the underside's ending of H. The top's reconstruction and cover were chosen, and weren't tested against others. For this record DFT relaxed all but the 36 held atoms of the slab's 111 (Si₉₉H₁₂), in a periodic cell of 13.31 by 13.31 Å at 60° (1.54 nm²) that is 30 Å high.", "dft": "Plane-wave PAW DFT in our DFT code, with a cutoff of 510 eV (around which the plane waves fade out), a 2×2 mesh of k-points shifted from Γ by 0.5 and 0.5 of a step, Gaussian smearing of 0.02 eV and a dipole correction. Each gas is one molecule in a box, at the same cutoff. Structures were converged on r²SCAN+rVV10's own forces, to 0.03 eV/Å unless a doubt says otherwise, by our optimiser, in which a learned potential only chooses the next point. Each energy is then a single point with a search for lower electronic states, magnetic ones included. The values in HSE06-D3(BJ), rev-vdW-DF2 and RPBE are such single points on r²SCAN+rVV10's structures, and not those methods' own minima or saddles. RPBE has no dispersion term, so can put a state that dispersion binds, as it does a large adsorbed molecule, far too high.", "search": "Paths were searched with the potential PET-MAD (PET-MAD-S 1.6, learned from r²SCAN without spin), with D3(BJ) added. From 4 choices of reacting atoms it relaxed 99 poses with the bonds half made, tried to climb from 8 of them to saddles, and drove the bonds from 10 other starts, and found 13 paths, repeats included. The choices were of these sorts: SeH goes to the Si adatom and H to the Si rest atom; SeH goes to the Si rest atom and H to the Si adatom. One of the lowest paths was then tried in DFT. A lower path, or another reaction altogether, may exist. Any barrier between the gas and the path's start wasn't searched for in DFT.", "zero_point_terms": "They are harmonic, from the vibrations of 14 atoms at and around the reacting bonds, with all the others held. Each is for r²SCAN+rVV10's own states, and needn't suit a method whose value is between others."}, "known_errors": ["This sort of step missed our check against measurements. Against 3 measured activation energies of hydrides' and HCl's sticking on Si(001) and Ge(001), with zero-point terms added and the lowest of our mechanisms for each, r²SCAN+rVV10 was off by 0.33 eV on average (98% of their mean size), and too low in each. On the same structures the error was 0.26 eV (77%) in HSE06-D3(BJ), 0.21 eV (62%) in rev-vdW-DF2, 0.19 eV (57%) in RPBE. An apparent activation energy of sticking is only a rough measure of the saddle's energy from the gas.", "In 94 random steps of this kind, a second search with two to four times the tries found a path more than 0.1 eV lower, or one with no barrier, in 6, where barriers averaged 1.0 eV. Six slower ones hadn't ended, and neither search can find a mechanism that wasn't among its routes.", "On our structures, mostly of non-metals, VASP's single points repeated 133 of r²SCAN+rVV10's barriers to 0.008 eV on average (1% of their mean size), and 159 reaction energies to 0.012 eV (1%). A finer k-mesh moved such values by under 0.01 eV on average (under 1%), and by 0.17 eV at most.", "Energies are electronic ones, extrapolated to no smearing, with no zero-point, thermal or entropy terms and no spin–orbit coupling. They hold for this slab and coverage, and the slab's size wasn't varied for this case."], "doubts": ["Some of these results are doubtful; see the notes after them."], "reacting_bonds": {"site_and_mechanism": "SeH goes to the Si adatom and H to the Si rest atom", "bonds_to_form": ["Se112–Si110", "H113–Si3"], "bonds_to_break": ["Se112–H113"], "bonds_free_to_break_or_stay": ["Si110–Si4"]}, "outcome": "No barrier was found along this path. DFT followed it downhill to the reacted state. It starts 0.22 eV below the reactants apart, with the gas's nearest atom 3.2 Å from one of the surface's. The gas can also stay whole, as the adsorbed complex, and the barrier from that is unknown.", "values": [{"quantity": "barrier from the path's start to its end", "definition": "No saddle was found, in r²SCAN+rVV10. The other methods didn't test that.", "eV": {"r²SCAN+rVV10": 0.0}}, {"quantity": "adsorption energy", "definition": "The energy of the adsorbed complex less that of the reactants apart. It's negative where the gas binds, before it reacts. Only places near the reacting sites were searched.", "eV": {"r²SCAN+rVV10": -0.35, "HSE06-D3(BJ)": -0.58, "rev-vdW-DF2": -0.22, "RPBE": 0.21}, "agreement": "The slab's 3 methods with dispersion agree on the sign, and span 0.36 eV, or 103% of r²SCAN+rVV10's value. RPBE, without dispersion, has the opposite sign to r²SCAN+rVV10.", "zero_point_term_to_add_eV": {"r²SCAN+rVV10": 0.07}}, {"quantity": "reaction energy", "definition": "The energy of the path's end less that of the reactants apart. It's negative where the step releases energy. The product is the minimum in which this path ends, and may not be the lowest.", "eV": {"r²SCAN+rVV10": -2.43, "HSE06-D3(BJ)": -2.56, "rev-vdW-DF2": -2.18, "RPBE": -1.97}, "agreement": "The slab's 3 methods with dispersion agree on the sign, and span 0.38 eV, or 16% of r²SCAN+rVV10's value. RPBE, without dispersion, has the same sign as r²SCAN+rVV10.", "zero_point_term_to_add_eV": {"r²SCAN+rVV10": 0.09}}], "notes": ["HSE06-D3(BJ)'s values are less sure, since the program warned of the adsorbed complex (dispersion reference change)."], "states": {"about": "All of these are r²SCAN+rVV10's, unless a key names another method. An atom's number is its place in the cell, and a bonded neighbour is any atom within about 1.3 times the sum of the covalent radii, which at a saddle can be a mere contact. Energies count from the surface before the step, with any arriving gas far away. Stiff vibrations are the harmonic ones above 1300 cm⁻¹, of the atoms around the reacting bonds alone. Bader's charges are left out where their basins were doubtful, and on a slab with covalent bonds between like atoms, where their signs can mislead. Löwdin's are on another scale, and are too positive by the electrons that their orbitals miss, as their mean shows. Atoms' moments are Hirshfeld's. A slab's gap and edges are those of the whole thin slab at its k-points, surface states and underside included, so they aren't the material's own. Those points omit Γ, so they can overstate even the slab's gap, and serve only to compare states. Where a molecule has no bound empty level, its LUMO is a state of its box. The dipole is the whole cell's, and is positive where its positive end is on top.", "in_order": [{"state": "the surface before the step", "is": "a minimum", "lengths_Å": {"Si110–Si4": 2.47}, "bonded_neighbours_Å": {"Si3": "Si15 2.35, Si17 2.35, Si14 2.35", "Si4": "Si16 2.39, Si13 2.40, Si18 2.40, Si110 2.47", "Si110": "Si16 2.40, Si2 2.46, Si4 2.47, Si6 2.47"}, "loewdin_charges_e": {"Si3": -0.18, "Si4": 0.07, "Si110": 0.15, "mean of all atoms": 0.04}, "gap_eV": {"r²SCAN+rVV10": 0.8, "HSE06-D3(BJ)": 1.12}, "band_edges_from_the_vacuum_eV": {"r²SCAN+rVV10": {"highest_filled": -5.12, "lowest_empty": -4.32}, "HSE06-D3(BJ)": {"highest_filled": -5.25, "lowest_empty": -4.12}}, "dipole_e_Å": -0.23}, {"state": "the arriving gas", "is": "a molecule of H₂Se", "lengths_Å": {"Se112–H113": 1.46}, "stiff_vibrations_per_cm": [2427, 2441], "bonded_neighbours_Å": {"Se112": "H114 1.46, H113 1.46", "H113": "Se112 1.46"}, "loewdin_charges_e": {"Se112": -0.11, "H113": 0.12, "mean of all atoms": 0.04}, "homo_lumo_gap_eV": {"r²SCAN+rVV10": 5.63, "HSE06-D3(BJ)": 5.88}}, {"state": "the adsorbed complex", "is": "a minimum off the path, the lowest that was found with the gas whole, which may lie at another site", "energy_eV": -0.35, "lengths_Å": {"Se112–H113": 1.49, "Se112–Si3": 2.49, "Se112–Si14": 3.66}, "stiff_vibrations_per_cm": [2181, 2195], "bonded_neighbours_Å": {"Si3": "Si14 2.33, Si15 2.33, Si17 2.33, Se112 2.49", "Si14": "Si3 2.33, Si26 2.38, Si12 2.40, Si2 2.40", "Se112": "H114 1.49, H113 1.49, Si3 2.49", "H113": "Se112 1.49"}, "loewdin_charges_e": {"Si3": 0.19, "Si14": 0.03, "Se112": 0.27, "H113": 0.14, "mean of all atoms": 0.04}, "moments_muB": {"cell": 0.0, "Si109": 0.33, "Si110": -0.33}, "gap_eV": {"r²SCAN+rVV10": 0.29, "HSE06-D3(BJ)": 0.55}, "dipole_e_Å": 0.13, "other_bonds_since_the_reactants": "Si3–Se112 formed"}, {"state": "the path's start", "is": "no minimum, but the point from which DFT's free relaxation began, as the potential's search placed it", "energy_eV": -0.22, "lengths_Å": {"Se112–Si110": 3.96, "H113–Si3": 3.16, "Se112–H113": 1.47, "Si110–Si4": 2.48}}, {"state": "the path's end", "is": "a minimum", "energy_eV": -2.43, "lengths_Å": {"Se112–Si110": 2.3, "H113–Si3": 1.49, "Se112–H113": 4.77, "Si110–Si4": 2.47}, "stiff_vibrations_per_cm": [2156, 2392], "bonded_neighbours_Å": {"Si3": "H113 1.49, Si15 2.34, Si17 2.34, Si14 2.34", "Si4": "Si16 2.36, Si13 2.41, Si18 2.42, Si110 2.47", "Si110": "Se112 2.30, Si2 2.45, Si6 2.46, Si4 2.47, Si16 2.66", "Se112": "H114 1.47, Si110 2.30", "H113": "Si3 1.49"}, "loewdin_charges_e": {"Si3": 0.16, "Si4": 0.02, "Si110": 0.26, "Se112": -0.14, "H113": -0.04, "mean of all atoms": 0.04}, "gap_eV": {"r²SCAN+rVV10": 0.72, "HSE06-D3(BJ)": 1.03}, "dipole_e_Å": -0.18}]}, "structures": {"about": "Positions in Å of the reacting groups and the atoms that hold them, with the vacuum along +z. The slab is periodic in its plane, so two bonded atoms may be printed a cell apart. The minima and saddles are r²SCAN+rVV10's.", "the path's start": "Si2 8.92 0.11 17.59; Si3 5.54 1.93 18.18; Si4 12.08 1.93 17.59; Si6 8.92 3.76 17.58; Si13 13.23 -0.12 17.07; Si14 6.58 0.13 17.06; Si15 3.46 1.93 17.07; Si16 9.98 1.93 16.46; Si17 6.58 3.73 17.06; Si18 13.23 3.98 17.07; Si110 9.96 1.94 18.88; Se112 7.69 2.00 22.13; H113 6.61 2.18 21.14; H114 7.36 3.27 22.77", "the path's end": "Si2 9.01 0.17 17.65; Si3 5.55 1.92 17.77; Si4 12.00 1.92 17.65; Si6 9.00 3.68 17.64; Si13 13.20 -0.10 17.08; Si14 6.68 0.02 17.03; Si15 3.34 1.92 17.01; Si16 9.99 1.92 16.41; Si17 6.68 3.83 17.03; Si18 13.20 3.94 17.08; Si110 9.98 1.92 19.07; Se112 9.82 1.81 21.36; H113 5.53 1.93 19.26; H114 10.35 3.17 21.52"}, "notes_on_the_results": {"doubts": ["In the adsorbed complex the surface's own atoms have moments of 1.6 μB in all, which the surface before the step lacks. The values include that change.", "The program warned of the electronic state or energy of the adsorbed complex (changed order)."]}, "run_times": ["relaxations with the learned potential PET-MAD and D3(BJ) (111 atoms): 31 s on 8 vCPUs (AMD EPYC).", "search for the step's paths with the learned potential PET-MAD and D3(BJ) (114 atoms): 1,458 s on 16 vCPUs (AMD EPYC).", "r²SCAN+rVV10 relaxation in our DFT code, with the learned potential PET-MAD choosing the steps, 5 runs (111 to 114 atoms): 46 to 865 s each on 16 vCPUs (AMD EPYC, Intel Xeon).", "r²SCAN+rVV10 single point in our DFT code, with a search for lower electronic states, 7 runs (111 to 114 atoms): 126 to 719 s each on 16 vCPUs (AMD EPYC, Intel Xeon, Intel Xeon 6975P-C).", "r²SCAN+rVV10 relaxation of a molecule in our DFT code, with the learned potential PET-MAD choosing the steps (3 atoms): 20 s on 8 vCPUs (AMD EPYC).", "r²SCAN+rVV10 single point of a molecule in our DFT code, with a search for lower electronic states (3 atoms): 17 s on 8 vCPUs (AMD EPYC).", "r²SCAN+rVV10 search for saddles and their ends in our DFT code, with the learned potential PET-MAD choosing the steps (114 atoms): 898 s on 16 vCPUs (Intel Xeon).", "rev-vdW-DF2 single point of a molecule in our DFT code, with a search for lower electronic states (3 atoms): 12 s on 8 vCPUs (AMD EPYC).", "RPBE single point of a molecule in our DFT code, with a search for lower electronic states (3 atoms): 6 s on 8 vCPUs (AMD EPYC).", "HSE06-D3(BJ) single point of a molecule in our DFT code, with a search for lower electronic states (3 atoms): 12 s on 8 vCPUs (AMD EPYC).", "rev-vdW-DF2 single point in our DFT code, with a search for lower electronic states (111 atoms): 88 s on 16 vCPUs (AMD EPYC).", "RPBE single point in our DFT code, with a search for lower electronic states (111 atoms): 73 s on 16 vCPUs (AMD EPYC).", "HSE06-D3(BJ) single point in our DFT code, with a search for lower electronic states (111 atoms): 20 s on one H200.", "rev-vdW-DF2 single points on 2 structures in our DFT code, with a search for lower electronic states (114 atoms): 268 s on 16 vCPUs (AMD EPYC).", "RPBE single points on 2 structures in our DFT code, with a search for lower electronic states (114 atoms): 214 s on 16 vCPUs (AMD EPYC).", "HSE06-D3(BJ) single points on 2 structures in our DFT code, with a search for lower electronic states (114 atoms): 40 s on one H100.", "r²SCAN+rVV10 force constants by finite differences in our DFT code, 3 runs (111 to 114 atoms): 560 to 4,404 s each on 16 vCPUs (AMD EPYC, Intel Xeon).", "r²SCAN+rVV10 force constants by finite differences in our DFT code (3 atoms): 35 s on 8 vCPUs (AMD EPYC)."]}